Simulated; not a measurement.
{"formula": "BaAl2S4", "space_group": "Cccm", "property": "lattice thermal conductivity", "of": {"temperature_K": 600}, "method": {"name": "the phonons' Boltzmann equation with three-phonon, four-phonon and isotope scattering, and wave-like tunnelling between branches, on forces from r²SCAN+rVV10", "program": "The DFT code, phono3py 4.13 and FourPhonon 1.3, with our own scripts for the force constants", "known_error": "In our test of r²SCAN near 300 K on 44 crystals that are bonded in three dimensions, it lay typically 13% above single crystals' measured values and 50% above polycrystals', and one in ten was off by a factor of 2."}, "notes": ["The crystal is taken as perfectly ordered, and any mixing of its elements on one kind of site, as in a solid solution, would usually lower the conductivity, and greatly if their masses differ widely.", "The conductivity is a mean over directions, for the perfect lattice as it is at 0 K, whether or not that survives to this temperature.", "The force constants were fitted to the forces in 100 randomly displaced supercells, with Born charges found by perturbation theory with r²SCAN.", "The strongest bonds set the cubic forces' share, which says little of a loosely held atom.", "The carriers' medians are weighted by the heat that each mode carries, and that of the free path needn't be the product of the other two. These medians follow whichever modes still carry the heat, so more scattering can raise them.", "The carriers' speed along a direction is only its part that way, and the figures that name no direction are of the mean.", "Branches are counted from the lowest at each wavevector.", "The phonons' mesh has 550 wavevectors, and a listed mode's share of the heat is that of all its equivalent wavevectors together. The modes nearest Γ also stand for the longer waves that the mesh misses, so their shares, and those of the lowest frequencies, depend on the mesh.", "Tunnelling between branches is in the conductivity, and is left out of the shares of the heat and of the medians.", "An element's sites are numbered in the order in which the structure lists them.", "Wavevectors q are in the reciprocal axes of the conventional cell.", "The remaining notes are on the crystal's structure and ground state.", "The gap in r²SCAN+rVV10 is typically 20 to 30% too narrow, by our tests."], "structure": {"cell": {"a": 5.913, "b": 10.923, "c": 10.963}, "sites": [["Ba", "4a", 0, 0, 0.25], ["Al", "8l", 0.0007, 0.2582, 0], ["S", "8k", 0.25, 0.25, 0.1562], ["S", "8l", 0.238, 0.9061, 0]], "relaxed_in": "r²SCAN+rVV10", "starting_structure": "a calculated one from the Alexandria database"}, "values": {"conductivity_W_per_m_K": 2.4, "conductivity_by_axis_W_per_m_K": {"a": 4.5, "b": 1.5, "c": 1.4}, "isotopically_pure_conductivity_W_per_m_K": 2.5, "conductivity_in_100_nm_grains_W_per_m_K": 2.0, "conductivity_by_axis_within_one_100_nm_grain_W_per_m_K": {"a": 3.9, "b": 1.2, "c": 1.0}, "frequency_below_which_heat_is_carried_in_100_nm_grains_cm-1": {"50%": 102, "90%": 272}, "percent_of_heat_by_the_lowest_three_branches_in_100_nm_grains": 30, "lattice_thermal_diffusivity_mm2_per_s": 1.5, "isochoric_heat_capacity_MJ_per_m3_K": 1.58, "heat_carriers": {"median_free_path_nm": 8.2, "median_speed_km_per_s": 2.6, "median_lifetime_ps": 2.9, "percent_of_heat_capacity_that_carries_half_the_heat": 2.9}, "heat_carriers_along_the_best_direction": {"median_speed_km_per_s": 2.9, "median_lifetime_ps": 2.3, "percent_of_heat_capacity_that_carries_half_the_heat": 2.9}, "heat_carriers_along_the_worst_direction": {"median_speed_km_per_s": 2.0, "median_lifetime_ps": 8.8, "percent_of_heat_capacity_that_carries_half_the_heat": 0.35}, "frequency_below_which_heat_is_carried_cm-1": {"50%": 80, "90%": 266}, "percent_of_heat_by_frequency_cm-1": {"0 to 50": 39, "50 to 100": 17, "100 to 150": 11, "150 to 200": 12, "200 to 250": 7, "250 to 300": 8, "300 to 350": 1, "over 350": 4}, "percent_of_heat_by_branch": {"1": 16, "2": 12, "3": 12, "4": 5, "5": 4, "6": 3, "7 to 42": 48}, "modes_that_carry_the_most_heat": [{"branch": 3, "at": "q = (1/11, 0, 0)", "equivalent_wavevectors": 2, "frequency_cm-1": 30, "speed_km_per_s": 5.3, "lifetime_ps": 33, "percent_of_heat": 2.6}, {"branch": 1, "at": "q = (1/11, 0, 0)", "equivalent_wavevectors": 2, "frequency_cm-1": 12, "speed_km_per_s": 2.4, "lifetime_ps": 150, "percent_of_heat": 2.3}, {"branch": 1, "at": "q = (0, 0, 1/5)", "equivalent_wavevectors": 2, "frequency_cm-1": 15, "speed_km_per_s": 2.3, "lifetime_ps": 100, "percent_of_heat": 2.0}, {"branch": 3, "at": "q = (1/11, 0, 1/5)", "equivalent_wavevectors": 4, "frequency_cm-1": 36, "speed_km_per_s": 4.1, "lifetime_ps": 17, "percent_of_heat": 1.6}, {"branch": 3, "at": "q = (1/11, 1/5, 0)", "equivalent_wavevectors": 4, "frequency_cm-1": 39, "speed_km_per_s": 4.6, "lifetime_ps": 11, "percent_of_heat": 1.4}, {"branch": 2, "at": "q = (1/11, 1/5, 1/5)", "equivalent_wavevectors": 8, "frequency_cm-1": 30, "speed_km_per_s": 2.7, "lifetime_ps": 17, "percent_of_heat": 1.4}, {"branch": 3, "at": "q = (0, 1/5, 0)", "equivalent_wavevectors": 2, "frequency_cm-1": 26, "speed_km_per_s": 4.2, "lifetime_ps": 19, "percent_of_heat": 1.3}, {"branch": 2, "at": "q = (1/11, 1/5, 0)", "equivalent_wavevectors": 4, "frequency_cm-1": 24, "speed_km_per_s": 2.8, "lifetime_ps": 29, "percent_of_heat": 1.3}], "heat_capacity_weighted_anharmonic_linewidth_percent_of_frequency": 3.0, "cubic_forces_at_classical_thermal_displacements_percent_of_harmonic": 23, "four_phonon_percent_of_heat_carrying_phonons_scattering": 13, "tunnelling_percent_of_conductivity": 7}, "ground_state": {"method": "r²SCAN+rVV10", "program": "dft", "energy_above_hull_meV_per_atom": 0, "magnetic_order": "none"}, "notes_on_the_results": {"notes": ["The conductivity would be 16% higher without four-phonon scattering, and unchanged in the relaxation-time approximation.", "Our own correction for the longest sound waves, which phono3py's mesh samples poorly, gives 9% of the conductivity.", "The grains' walls are taken to scatter every phonon. The conductivity in grains includes 0.18 W/(m K) of tunnelling, which was calculated again with the walls' scattering added to the modes' widths. The values by axis within one grain include tunnelling.", "Tunnelling isn't calculated again for the mean values without four-phonon scattering and with one isotope of each element, but is held at 0.18 W/(m K).", "By the fitted force constants, the lowest optical mode at Γ is 38 cm⁻¹, moving the atoms mostly along a, with 89% of its kinetic energy on Ba and 11% on S; and the lowest mode of the waves that double the cell, at q = (0, 0, 1/2), is 31 cm⁻¹, moving the atoms mostly along a, with 67% of its kinetic energy on Ba and 24% on S (13% on S2 and 12% on S1). Under 40 cm⁻¹ the fit can be off by tens of cm⁻¹, and can hide a weak instability. A mode can be low because its atoms are heavy, so these shares needn't show which atom is held most loosely.", "A separate calculation of its harmonic spectrum, by frozen waves, found no imaginary mode at its own wavevectors."]}, "run_times": {"this_property": ["Drawing of randomly displaced supercells: 2 s on 4 vCPUs (AMD EPYC).", "r²SCAN+rVV10 single point, 104 runs: from 7 s (56 atoms, 6 k-points) to 32 s (70 atoms, 2×2×2 k-mesh) on 16 vCPUs, summing to 22 min.", "r²SCAN DFPT permittivity and Born charges with their ground state (14 atoms, 32 k-points, further k-points of its own for the field's response): 9 s on 16 vCPUs (AMD EPYC).", "phono3py and FourPhonon, phonon Boltzmann transport with three-phonon scattering and randomly sampled four-phonon processes, after a fit of force constants to given forces (14 atoms, 550 three-phonon q-points): 4.8 min on 16 vCPUs (AMD EPYC).", "Together these used 7.2 vCPU-hours."]}}